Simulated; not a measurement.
{"formula": "CsSmCdSe3", "space_group": "Cmcm", "property": "lattice thermal conductivity", "of": {"temperature_K": 600}, "method": {"name": "the phonons' Boltzmann equation with three-phonon, four-phonon and isotope scattering, and wave-like tunnelling between branches, on forces from r²SCAN+rVV10", "program": "Our DFT code, phono3py 4.13 and FourPhonon 1.3, with our own scripts for the force constants", "known_error": "In our tests near 300 K, some in PBEsol, crystals that were too anharmonic for this method or had imaginary modes came out at 0.3 to 4 times the measured value."}, "notes": ["An element's sites are numbered in the order in which the structure lists them.", "Wavevectors q are in the reciprocal axes of the conventional cell. After ≡ comes the shortest equivalent one.", "Our tests of these vibrations against measurement had no crystal with a partly filled 4f shell in the core.", "The remaining notes are on the crystal's structure and ground state.", "Sm is calculated as trivalent, with its 4f electrons held in the core, so their moment and levels are left out. Its PAW file is pslibrary's, regenerated with an added f projector that was set by agreement with VASP.", "Sm's empty 4f level may really lie below the conduction band, and narrow the gap.", "The gap in r²SCAN+rVV10 is usually too narrow, unless a real 4f level lies inside it."], "caution": "Some of these results are doubtful; see the notes after them.", "values": {"conductivity_W_per_m_K": null}, "structure": {"cell": {"a": 4.306, "b": 15.795, "c": 11.225}, "sites": [["Cs", "4c", 0, 0.2572, 0.25], ["Sm", "4a", 0, 0, 0], ["Cd", "4c", 0, 0.5419, 0.25], ["Se", "4c", 0, 0.9399, 0.25], ["Se", "8f", 0, 0.3771, 0.5483]], "relaxed_in": "r²SCAN+rVV10", "starting_structure": "a measured one from the Crystallography Open Database"}, "ground_state": {"method": "r²SCAN+rVV10", "program": "our DFT code", "energy_above_hull_meV_per_atom": 0, "magnetic_order_without_4f_moments": "none"}, "notes_on_the_results": {"notes": ["The conductivity isn't settled, since in displacements as large as thermal motion's at 600 K the cubic forces are 30.3% of the harmonic ones, and we trust force constants of the lattice at rest only up to 30%. Its phonons' widths are on average 4.9% of their frequencies. The fitted force constants give no imaginary phonon.", "The solution itself came to 0.60 W/(m K), as a mean over directions. That and the figures below may be far off, and count as no values. In our tests, crystals that were too anharmonic mostly came out at 0.4 to 0.9 times their measured conductivities, but CuI at 4 times. The force constants were fitted to the forces in 118 randomly displaced supercells, with Born charges found by perturbation theory in our DFT code with r²SCAN.", "By direction, the solution came to 0.87 W/(m K) along a, 0.29 along b and 0.63 along c.", "The heat capacity is 1.29 MJ/(m³ K). In displacements as large as classical thermal motion's, the cubic forces are 30% of the harmonic ones. The strongest bonds set that figure, which says little of a loosely held atom. Over all the modes, most of which carry little heat, the phonons' widths are on average 4.9% of their frequencies, and would be 3.1% without four-phonon scattering. Four-phonon collisions make 26% of the scattering of those that carry the heat.", "Half of the heat is carried by phonons below 37 cm⁻¹, and nine tenths below 123, in a spectrum that reaches 215. Half is carried by free paths of over 4.7 nm, in modes that hold 2.7% of the heat capacity. Half is carried by phonons that are faster than 1.4 km/s, and half by those that live longer than 3.8 ps. These medians follow whichever modes still carry the heat, so more scattering can raise them. Those figures are of the mean over directions. In the worst one, half of the heat is carried by modes that hold 0.50% of the heat capacity, and the carriers' velocities have a median component that way of 0.85 km/s, and their lifetimes a median of 5.7 ps. In the best, those are 2.0%, 1.2 km/s and 3.5 ps.", "By frequency, in steps of 20 cm⁻¹ from zero, the shares of the heat are 22, 31, 19, 9, 6, 2, 4 and 3%, with 4% above 160. By branch, counted from the lowest at each wavevector, the first 6 carry 13, 17, 21, 7, 5 and 3%, and the other 30 together 34%.", "These are the 8 modes with the largest shares of the heat on this mesh of 750 wavevectors, each with its number of equivalent wavevectors, its frequency, speed and lifetime, and their joint share: branch 3 at q = (1/15, 0, 0), ×2, 17 cm⁻¹, 3.2 km/s, 32 ps, 3.7%; branch 2 at q = (0, 0, 1/5), ×2, 12 cm⁻¹, 2.0 km/s, 40 ps, 2.1%; branch 3 at q = (0, 1/5, 0), ×2, 10 cm⁻¹, 2.4 km/s, 35 ps, 1.7%; branch 2 at q = (1/15, 0, 0), ×2, 10 cm⁻¹, 2.0 km/s, 38 ps, 1.6%; branch 2 at q = (1/15, 0, 1/5), ×4, 17 cm⁻¹, 2.0 km/s, 19 ps, 1.6%; branch 3 at q = (0, 0, 1/5), ×2, 21 cm⁻¹, 3.1 km/s, 11 ps, 1.4%; branch 2 at q = (1/15, 1/5, 1/5), ×8, 18 cm⁻¹, 1.9 km/s, 11 ps, 1.4%; branch 3 at q = (1/15, 1/5, 0), ×4, 20 cm⁻¹, 3.0 km/s, 8.0 ps, 1.4%. The modes nearest Γ also stand for the longer waves that the mesh misses, so their shares, and those of the lowest frequencies, depend on the mesh. The four-phonon rates are sampled at random, so the lifetime and share of a mode that is scattered mostly that way can be far off.", "It would be 37% higher without four-phonon scattering, 1% higher with one isotope of each element, and 1% lower by relaxation times, which treat every collision as resisting the flow. Tunnelling between modes gives 18% of it, or 0.11 W/(m K), which is left out of the shares of the heat above. Our own correction for the longest sound waves, which phono3py's mesh samples poorly, gives 8% of the conductivity. In grains of 100 nm, whose walls scatter every phonon, it is 0.54 W/(m K), or 90% as much. That includes 0.11 W/(m K) of tunnelling, which was calculated again with the walls' scattering added to the modes' widths. Of the heat in those grains, tunnelling aside, half is carried below 42 cm⁻¹ and nine tenths below 128, and the lowest three branches carry 45%. With tunnelling, the conductivity within such a grain is 0.78 W/(m K) along a, 0.26 along b and 0.57 along c. Tunnelling isn't calculated again for the mean values without four-phonon scattering and with one isotope of each element, but is held at 0.11 W/(m K).", "By the fitted force constants, the lowest optical mode at Γ is 35 cm⁻¹, with 38% of its kinetic energy on Cs, 31% on Sm and 28% on Se (20% on Se2); and the lowest mode of the waves that double the cell, at the zone-boundary point q = (1, 0, 0) ≡ (0, 1, 0), is 19 cm⁻¹, moving the atoms mostly along c, with 43% of its kinetic energy on Se (24% on Se2 and 18% on Se1), 35% on Sm and 22% on Cd. Under 40 cm⁻¹ the fit can be off by tens of cm⁻¹, and can hide a weak instability. A mode can be low because its atoms are heavy, so these shares needn't show which atom is held most loosely.", "At 600 K its phonons are strongly damped. Heat then also shifts their frequencies, which is left out, and can change the value by a third or more. The 4f levels of Sm, which scatter phonons and hold heat in a real crystal, are left out.", "A separate calculation of its harmonic spectrum, by frozen waves, found no imaginary mode at its own wavevectors."]}, "run_times": {"this_property": ["Drawing of randomly displaced supercells: 2 s on 4 vCPUs (AMD EPYC).", "Our DFT code, r²SCAN+rVV10 single point, 122 runs: from 12 s (48 atoms, 4 k-points) to 61 s (60 atoms, 4 k-points) on 16 vCPUs, summing to 54 min.", "Our DFT code, r²SCAN DFPT permittivity and Born charges with their ground state (12 atoms, 40 k-points, 80-point k-mesh for the field's response in a reduced basis): 2.4 min on 16 vCPUs (AMD EPYC).", "phono3py and FourPhonon, phonon Boltzmann transport with three-phonon scattering and randomly sampled four-phonon processes, after a fit of force constants to given forces (12 atoms, 750 three-phonon q-points): 3.5 min on 16 vCPUs (Intel Xeon).", "Together these used 16 vCPU-hours."]}}